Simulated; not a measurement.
{"material": "amorphous Si₆₇B₃₃ oxynitride with 14% N", "family": "silicate glasses and oxynitrides", "design": {"base": "Si", "second": "B", "second_percent": 33, "third": null, "third_percent": 0, "fourth": null, "fourth_percent": 0, "nitrogen": 14}, "nominal_atomic_percent": {"B": 12.15, "N": 8.84, "O": 54.32, "Si": 24.68}, "method": "One cell of this glass, which learned potentials quenched from the melt and DFT then relaxed. One cell's values scatter about the glass's. Springs kept the hot anions from pairing. So fast a quench leaves more disorder than a real glass has, and the composition may really crystallise or unmix. VASP then calculated the cells in r²SCAN+rVV10 at one k-point, without spin. A cell counts as relaxed if no force is over 0.15 eV/Å. A learned potential proposes how the ions follow a strain or a field, and directions in which it slides are pinned. That can leave one cell's modulus a fifth too high. The moduli are Voigt's averages, an upper bound. Neighbours are counted within 1.32 times the cation's usual distance to its three nearest anions, and their means are over the cations. The mean bond length averages each kind of bond's median. The formation energy is from the elements' crystals and molecules, whose runs had their own cutoff and k-meshes, with no correction. The electrons' responses are plain r²SCAN's. The spectrum is of independent electrons on a finer mesh, with the empty bands raised by HSE06's shift. Tauc's line is fitted where α is 30,000 to 200,000 per cm, and no gap is given where it ends well below the cells' lowest transitions. The index is at 633 nm, from ε∞ in a finite field, with that spectrum's dispersion.", "check_against_measurements": {"summary": "Against measurements on dense films and bulk glasses of oxides and oxynitrides, this method's mean error, and its root-mean-square error in a change, were: density 1% low and 5% (45 cases); Young's modulus 18% low and 21% (29 cases); index 1% high and 3% (34 cases); dielectric constant κ 3% low and 37% (76 cases); Tauc gap 13% low and 23% (31 cases, and 1 with no value). Over amorphous materials of all sorts, they were 1% high and 2% for 50 bond lengths, and 1% high and 13% for 53 coordination numbers. No formation energy or thermal conductivity was compared.", "properties": {"density": {"bar": "met", "least_change_taken_as_resolved": "12%"}, "Young's modulus": {"bar": "missed, with an error in a change of 21% (23% among films), against a bar of 11% and 64% for predicting no change", "least_change_taken_as_resolved": "26%"}, "refractive index": {"bar": "missed, with an error in a change of 4.1% among films, against a bar of 3.5% and 19% for predicting no change", "least_change_taken_as_resolved": "7%"}, "dielectric constant κ": {"bar": "missed, with an error in a change of 37% (45% among films), against a bar of 15% and 90% for predicting no change", "least_change_taken_as_resolved": "57%"}, "Tauc gap": {"bar": "missed, with an error in a change of 23%, against a bar of 9% and 39% for predicting no change", "least_change_taken_as_resolved": "26%"}, "mean bond length": {"bar": "missed, with an error in a change of 2.7% among films, against a bar of 2% and 22% for predicting no change", "least_change_taken_as_resolved": "4%"}, "mean coordination number": {"bar": "missed, with an error in a change of 13% (15% among films), against a bar of 10% and 69% for predicting no change", "least_change_taken_as_resolved": "17%"}}}, "caution": "Some of these results are doubtful; see the notes after them.", "atoms_in_the_cell": {"B": 13, "N": 9, "O": 56, "Si": 25}, "density_g_per_cm3": 2.119, "youngs_modulus_gpa": 52.427, "mean_coordination": 3.605, "mean_bond_length_angstrom": 1.566, "formation_energy_ev_per_atom": -2.488, "bulk_modulus_gpa": 35.669, "shear_modulus_gpa": 20.887, "failures": [], "structure_from_the_learned_potential": {"cubic_cell_side_angstrom": 11.377, "positions_angstrom": {"B": [[7.87, 10.646, 8.83], [4.727, 7.398, 2.204], [0.407, 3.866, 9.324], [5.281, 9.365, 5.16], [2.695, 1.328, 0.903], [7.7, 5.07, 7.742], [5.291, 3.569, 11.013], [0.091, 3.096, 7.023], [3.58, 10.263, 5.279], [9.491, 1.869, 2.057], [7.761, 8.383, 4.916], [4.263, 10.528, 9.581], [4.086, 1.072, 8.033]], "N": [[3.749, 9.341, 10.182], [4.845, 6.517, 3.105], [10.905, 6.632, 6.322], [8.652, 4.86, 6.671], [8.105, 9.642, 1.253], [8.528, 3.002, 1.86], [8.102, 7.356, 5.746], [4.096, 9.13, 5.983], [7.5, 11.256, 7.788]], "O": [[8.656, 3.302, 4.458], [4.563, 6.747, 6.827], [8.309, 10.052, 9.901], [8.97, 0.611, 2.115], [11.229, 3.053, 8.383], [8.572, 8.966, 3.909], [5.394, 11.046, 10.202], [4.655, 8.3, 1.267], [8.285, 5.322, 8.989], [2.427, 2.589, 0.427], [1.938, 5.241, 0.492], [1.607, 7.689, 1.497], [10.856, 4.692, 9.942], [6.74, 0.708, 0.679], [10.983, 6.437, 0.562], [8.656, 3.098, 10.454], [1.841, 2.489, 3.417], [0.338, 7.271, 3.795], [4.238, 1.26, 3.462], [1.326, 3.432, 6.574], [3.912, 0.715, 0.697], [3.003, 1.884, 7.883], [4.108, 6.993, 10.319], [10.426, 2.813, 6.199], [6.423, 8.422, 10.739], [4.695, 10.489, 4.432], [8.793, 5.195, 0.121], [8.944, 7.743, 10.877], [6.485, 8.945, 4.986], [2.425, 10.934, 5.31], [3.797, 4.361, 7.365], [4.094, 3.91, 3.178], [1.706, 0.695, 1.611], [10.822, 2.09, 2.241], [6.547, 2.065, 3.474], [4.169, 4.314, 10.888], [0.329, 9.283, 5.474], [6.721, 4.612, 3.063], [6.25, 0.638, 5.481], [6.548, 11.006, 2.99], [6.411, 4.079, 0.266], [1.615, 9.533, 3.243], [8.821, 7.118, 2.018], [2.113, 7.297, 5.687], [2.648, 7.988, 8.074], [0.349, 0.305, 3.947], [7.759, 2.366, 6.805], [3.518, 2.683, 5.442], [3.757, 11.186, 8.515], [5.335, 1.509, 7.703], [1.719, 3.89, 9.663], [5.398, 4.829, 5.255], [6.35, 5.035, 7.717], [5.323, 2.292, 10.542], [10.635, 8.981, 2.133], [1.513, 7.402, 10.31]], "Si": [[9.322, 6.373, 6.128], [2.585, 4.007, 11.055], [0.689, 8.347, 2.651], [1.19, 6.66, 0.338], [9.045, 8.716, 2.419], [5.329, 0.857, 11.28], [5.232, 4.998, 3.648], [7.957, 3.667, 0.457], [3.332, 7.759, 6.625], [7.561, 3.255, 3.285], [5.721, 0.689, 3.938], [7.904, 8.982, 11.069], [6.733, 1.083, 6.941], [0.815, 1.384, 2.81], [1.097, 10.365, 4.542], [8.868, 3.289, 6.059], [0.513, 7.588, 5.412], [5.039, 5.222, 6.768], [4.846, 8.289, 11.007], [7.568, 11.202, 1.78], [3.412, 2.591, 3.847], [9.263, 4.531, 9.951], [2.894, 3.123, 6.846], [2.896, 7.924, 9.636], [9.42, 6.672, 0.605]]}}, "structure_relaxed_by_dft": {"cubic_cell_side_angstrom": 11.348, "positions_angstrom": {"B": [[7.813, 10.624, 8.746], [4.729, 7.347, 2.232], [0.413, 3.856, 9.3], [5.324, 9.425, 5.284], [2.699, 1.3, 0.922], [7.695, 5.045, 7.683], [5.28, 3.554, 10.972], [0.076, 3.129, 6.971], [3.579, 10.279, 5.346], [9.45, 1.876, 2.083], [7.773, 8.411, 4.939], [4.24, 10.474, 9.536], [4.059, 1.034, 7.985]], "N": [[3.747, 9.287, 10.152], [4.795, 6.548, 3.221], [10.92, 6.564, 6.324], [8.609, 4.846, 6.58], [8.094, 9.637, 1.229], [8.52, 3.027, 1.862], [8.133, 7.342, 5.7], [4.096, 9.121, 6.005], [7.445, 11.144, 7.647]], "O": [[8.487, 3.1, 4.479], [4.578, 6.725, 6.796], [8.256, 10.074, 9.845], [8.901, 0.63, 2.189], [11.154, 3.111, 8.328], [8.525, 8.982, 3.877], [5.371, 11.018, 10.131], [4.687, 8.202, 1.249], [8.33, 5.285, 8.912], [2.43, 2.569, 0.462], [1.924, 5.208, 0.499], [1.62, 7.667, 1.503], [10.857, 4.66, 9.977], [6.737, 0.68, 0.641], [10.952, 6.432, 0.569], [8.648, 3.079, 10.428], [1.801, 2.508, 3.423], [0.328, 7.247, 3.784], [4.146, 1.246, 3.442], [1.328, 3.46, 6.564], [3.91, 0.687, 0.681], [2.981, 1.864, 7.863], [4.115, 6.935, 10.264], [10.405, 2.833, 6.124], [6.42, 8.397, 10.682], [4.746, 10.596, 4.596], [8.758, 5.202, 0.096], [8.941, 7.751, 10.823], [6.546, 9.053, 5.14], [2.41, 10.923, 5.335], [3.791, 4.347, 7.378], [4.067, 3.924, 3.183], [1.707, 0.674, 1.637], [10.791, 2.069, 2.228], [6.403, 2.057, 3.195], [4.152, 4.29, 10.852], [0.33, 9.239, 5.482], [6.696, 4.626, 3.072], [6.353, 0.884, 5.365], [6.464, 10.945, 2.966], [6.399, 4.066, 0.256], [1.627, 9.508, 3.261], [8.778, 7.112, 1.999], [2.139, 7.281, 5.632], [2.637, 7.929, 8.042], [0.338, 0.301, 3.963], [7.791, 2.37, 6.954], [3.504, 2.672, 5.438], [3.726, 11.114, 8.457], [5.304, 1.461, 7.636], [1.726, 3.83, 9.634], [5.395, 4.77, 5.268], [6.345, 5.008, 7.722], [5.319, 2.277, 10.497], [10.618, 8.966, 2.128], [1.514, 7.357, 10.283]], "Si": [[9.333, 6.348, 6.089], [2.574, 3.971, 11.036], [0.697, 8.331, 2.652], [1.188, 6.633, 0.349], [9.02, 8.708, 2.399], [5.322, 0.839, 11.228], [5.21, 5.003, 3.669], [7.945, 3.663, 0.453], [3.34, 7.724, 6.597], [7.474, 3.218, 3.24], [5.663, 0.713, 3.89], [7.896, 8.989, 11.01], [6.736, 1.103, 6.904], [0.802, 1.377, 2.819], [1.094, 10.337, 4.559], [8.822, 3.25, 6.049], [0.524, 7.543, 5.401], [5.04, 5.193, 6.772], [4.852, 8.23, 10.961], [7.526, 11.176, 1.789], [3.373, 2.605, 3.842], [9.262, 4.504, 9.916], [2.884, 3.119, 6.84], [2.892, 7.873, 9.603], [9.392, 6.673, 0.588]]}}, "notes_on_the_results": {"known_limit": "Over the 6 cells of amorphous Si₆₇B₃₃ oxynitride with 14% N, 8 of the 74 B atoms have only two neighbours. The learned potential's fast quench often leaves such atoms, so boron's coordination here, and the properties that depend on it, needn't be a real glass's."}, "run_times": ["melt and quench on the learned potential PET-MAD-S 1.6 (with VASP's single points, to correct its pressure), 5 runs (98 to 103 atoms): 5,559 to 7,319 s each on 4 vCPUs (AMD EPYC).", "r²SCAN+rVV10 relaxation in VASP, 6 runs (98 to 103 atoms): 219 to 906 s each on 16 vCPUs (AMD EPYC, Intel Xeon).", "r²SCAN response to a field in VASP, 4 runs (98 to 103 atoms): 735 to 1,676 s each on 16 vCPUs (AMD EPYC, Intel Xeon).", "r²SCAN response to a field in VASP (again, by damped steps, as the Born charges had missed their sum rule), 4 runs (98 to 103 atoms): 1,002 to 2,026 s each on 16 vCPUs (AMD EPYC, Intel Xeon).", "r²SCAN+rVV10 force constants in VASP, 4 runs (98 to 103 atoms): 422 to 570 s each on 16 vCPUs (AMD EPYC, Intel Xeon).", "r²SCAN+rVV10 elastic constants in VASP, 5 runs (98 to 103 atoms): 632 to 798 s each on 16 vCPUs (AMD EPYC, Intel Xeon).", "HSE06 levels in VASP, 4 runs (98 to 103 atoms): 127 to 178 s each on 16 vCPUs (AMD EPYC, Intel Xeon).", "r²SCAN optical spectrum in VASP, 4 runs (98 to 103 atoms): 370 to 602 s each on 16 vCPUs (AMD EPYC, Intel Xeon).", "r²SCAN+rVV10 elastic constants in VASP, with no result: 705 s on 16 vCPUs (Intel Xeon).", "melt and quench on the learned potential PET-MAD-S 1.6 (98 atoms): 3,539 s on 4 vCPUs (Intel Xeon)."]}